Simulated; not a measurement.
{"formula": "Zn3TeS2", "space_group": "Cc", "property": "Raman spectrum", "method": {"name": "harmonic modes at Γ, from force constants, Born charges and Raman tensors by perturbation theory in r²SCAN, with Placzek's formula for a powder's areas at 532 nm and 300 K, off resonance", "program": "The DFT code, with our own scripts for the modes, their symmetries and their areas", "known_error": "In our tests on 40 insulators, half of 110 measured Raman lines were met within 1.4%, and nine in ten within 7%; the line of largest area was the one that is measured strongest in 8 of 10 crystals (whose spectra we took from memory), and no efficiency was set against a measured one."}, "notes": ["Strongest means of largest area. Widths aren't calculated, and a narrow line may stand taller.", "Only a few kinds of bond are examined in naming a mode's motion, so it may also stretch others.", "Stability away from Γ wasn't calculated.", "The values leave out spin–orbit coupling.", "The remaining notes are on the crystal's structure and ground state.", "The gap in r²SCAN is typically 20 to 30% too narrow, by our tests."], "caution": "Some of these results are doubtful; see the notes after them.", "values": {"lines_allowed_by_symmetry": 33, "strongest_line_cm-1": 165, "strongest_line_percent_of_area": 31, "strongest_line_efficiency_1e-9_per_cm_per_sr": 190, "total_efficiency_1e-9_per_cm_per_sr": 610, "lines": [{"frequency_cm-1": 58, "symmetry": "A″", "area_percent_of_strongest": "<1", "kinetic_energy_and_motion": "Zn 51%, Te 40%"}, {"frequency_cm-1": 59, "symmetry": "A′", "area_percent_of_strongest": 9, "kinetic_energy_and_motion": "Zn 53%, Te 37%"}, {"frequency_cm-1": 72, "symmetry": "A″", "area_percent_of_strongest": 7, "kinetic_energy_and_motion": "Zn 56%, Te 36%"}, {"frequency_cm-1": 77, "symmetry": "A′", "area_percent_of_strongest": "<1", "kinetic_energy_and_motion": "Zn 68%, Te 21%"}, {"frequency_cm-1": 85, "symmetry": "A′", "area_percent_of_strongest": 1, "kinetic_energy_and_motion": "Zn 76%"}, {"frequency_cm-1": 86, "symmetry": "A″", "area_percent_of_strongest": 3, "kinetic_energy_and_motion": "Zn 75%"}, {"frequency_cm-1": 100, "symmetry": "A″", "area_percent_of_strongest": "<1", "kinetic_energy_and_motion": "Zn 73%, Te 17%"}, {"frequency_cm-1": 103, "symmetry": "A′", "area_percent_of_strongest": 9, "kinetic_energy_and_motion": "Zn 76%"}, {"frequency_cm-1": 104, "symmetry": "A′", "area_percent_of_strongest": 3, "kinetic_energy_and_motion": "Zn 80%"}, {"frequency_cm-1": 109, "symmetry": "A″", "area_percent_of_strongest": 3, "kinetic_energy_and_motion": "Zn 80%"}, {"frequency_cm-1": 165, "symmetry": "A′", "area_percent_of_strongest": 100, "kinetic_energy_and_motion": "Zn 79%, Te 17%"}, {"frequency_cm-1": 165, "symmetry": "A″", "area_percent_of_strongest": 16, "kinetic_energy_and_motion": "Zn 71%, Te 26%"}, {"frequency_cm-1": 169, "symmetry": "A″", "area_percent_of_strongest": 2, "kinetic_energy_and_motion": "Zn 89%"}, {"frequency_cm-1": 176, "symmetry": "A″", "area_percent_of_strongest": "<1", "kinetic_energy_and_motion": "Zn 76%, Te 19%"}, {"frequency_cm-1": 178, "symmetry": "A′", "area_percent_of_strongest": 2, "kinetic_energy_and_motion": "Zn 71%, Te 24%"}, {"frequency_cm-1": 180, "symmetry": "A″", "area_percent_of_strongest": 5, "kinetic_energy_and_motion": "Zn 63%, Te 37%"}, {"frequency_cm-1": 182, "symmetry": "A′", "area_percent_of_strongest": 32, "kinetic_energy_and_motion": "Zn 62%, Te 37%"}, {"frequency_cm-1": 186, "symmetry": "A′", "area_percent_of_strongest": 10, "kinetic_energy_and_motion": "Zn 70%, Te 29%"}, {"frequency_cm-1": 190, "symmetry": "A″", "area_percent_of_strongest": 9, "kinetic_energy_and_motion": "Zn 72%, Te 27%"}, {"frequency_cm-1": 191, "symmetry": "A′", "area_percent_of_strongest": 25, "kinetic_energy_and_motion": "Zn 67%, Te 33%"}, {"frequency_cm-1": 198, "symmetry": "A″", "area_percent_of_strongest": 7, "kinetic_energy_and_motion": "Zn 71%, Te 28%"}, {"frequency_cm-1": 258, "symmetry": "A′", "area_percent_of_strongest": 8, "kinetic_energy_and_motion": "S 76%, Zn 23%; stretches Zn–S"}, {"frequency_cm-1": 268, "symmetry": "A″", "area_percent_of_strongest": 3, "kinetic_energy_and_motion": "S 85%; stretches Zn–S"}, {"frequency_cm-1": 270, "symmetry": "A′", "area_percent_of_strongest": 3, "kinetic_energy_and_motion": "S 78%, Zn 22%; stretches Zn–S"}, {"frequency_cm-1": 278, "symmetry": "A″", "area_percent_of_strongest": 2, "kinetic_energy_and_motion": "S 85%; stretches Zn–S"}, {"frequency_cm-1": 280, "symmetry": "A′", "area_percent_of_strongest": 3, "kinetic_energy_and_motion": "S 87%; stretches Zn–S"}, {"frequency_cm-1": 284, "symmetry": "A′", "area_percent_of_strongest": 2, "kinetic_energy_and_motion": "S 86%; stretches Zn–S"}, {"frequency_cm-1": 288, "symmetry": "A″", "area_percent_of_strongest": 5, "kinetic_energy_and_motion": "S 81%, Zn 19%; stretches Zn–S"}, {"frequency_cm-1": 296, "symmetry": "A″", "area_percent_of_strongest": 6, "kinetic_energy_and_motion": "S 94%; stretches Zn–S"}, {"frequency_cm-1": 303, "symmetry": "A′", "area_percent_of_strongest": 10, "kinetic_energy_and_motion": "S 89%; stretches Zn–S"}, {"frequency_cm-1": 304, "symmetry": "A″", "area_percent_of_strongest": 20, "kinetic_energy_and_motion": "S 92%; stretches Zn–S"}, {"frequency_cm-1": 311, "symmetry": "A′", "area_percent_of_strongest": 13, "kinetic_energy_and_motion": "S 84%, Zn 15%; stretches Zn–S"}, {"frequency_cm-1": 314, "symmetry": "A″", "area_percent_of_strongest": 7, "kinetic_energy_and_motion": "S 87%; stretches Zn–S"}], "optical_modes_by_where_symmetry_allows_them": {"Raman and infrared": "16A′ + 17A″"}, "mean_electronic_permittivity": 6.35}, "structure": {"cell": {"a": 6.892, "b": 11.947, "c": 6.883, "beta": 109.35}, "sites": [["Zn", "4a", 0, 0.0813, 0], ["Zn", "4a", 0.0364, 0.2355, 0.5024], ["Zn", "4a", 0.0448, 0.3992, 0.0326], ["Te", "4a", 0.4021, 0.0859, 0.1348], ["S", "4a", 0.4005, 0.2568, 0.6369], ["S", "4a", 0.4021, 0.4171, 0.1359]], "relaxed_in": "r²SCAN", "starting_structure": "a calculated one from the Alexandria database"}, "ground_state": {"method": "r²SCAN", "program": "dft", "energy_above_hull_meV_per_atom": 42, "magnetic_order": "none"}, "notes_on_the_results": {"notes": ["In the vibration at 165 cm⁻¹, with the largest move of an atom taken as 0.1 Å, the first-order changes of length include +0.01 to +0.03 Å for Zn–S (2.34 to 2.38 Å long, and changing most at 2.34) and −0.12 to −0.02 Å for Zn–Te (2.59 to 2.63 Å long, and changing most at 2.63).", "For the three strongest lines, the sites with at least 15% of the kinetic energy are: Zn3 (58%) and Te (17%) in the A′ line at 165 cm⁻¹; Zn1 (38%), Te (37%) and Zn2 (19%) in the A′ line at 182 cm⁻¹; Zn3 (35%), Te (33%) and Zn2 (23%) in the A′ line at 191 cm⁻¹. An element's sites are numbered in the structure's order.", "With a least direct gap of only 2.05 eV in r²SCAN, the Raman strengths are rough, and in our test a gap of 1.2 eV gave ZnO the wrong strongest line. They grow fast as a gap narrows, so any error in the gap shows in them, and a laser of 2.33 eV that is near the real gap, or above it, gives other strengths, by resonance.", "Polar modes are given at their transverse frequencies, with only the Raman area that is scattered within about 15 cm⁻¹ of those. Their longitudinal and oblique waves scatter at other frequencies, up to 330 cm⁻¹, and are left out of the lines, the total and the shares."]}, "run_times": {"this_property": ["r²SCAN DFPT Γ-point phonons, permittivity and Born charges with their ground state (12 atoms, 4×4×4 k-mesh, further k-points of its own for the field's response): 1.8 min on 16 vCPUs (AMD EPYC).", "r²SCAN DFPT Raman tensors and χ⁽²⁾ with their ground state (12 atoms, 4×4×4 k-mesh, 6×6×6 k-mesh for the density and further k-points of its own for the field's response): 8.4 min on 16 vCPUs (AMD EPYC).", "Together these used 2.7 vCPU-hours."]}}